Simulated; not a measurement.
{"formula": "SiC", "space_group": "F-43m", "property": "the optical frequencies, with the atoms that move in each", "method": {"name": "lattice dynamics at Γ, starting from the crystal as relaxed in vdW-DF-cx", "program": "VASP 6.6.1", "run_in": "vdW-DF-cx", "as_run": ["VASP calculated the vibrations at Γ from displacements in vdW-DF-cx, for the relaxed crystal."], "in_general": "The harmonic frequencies at the zone centre of the primitive cell are calculated in the ground state's own method and magnetic order, for a metal or an insulator. They leave out the longitudinal shift, anharmonicity and the rest of the zone, so they can't show that a crystal is stable. Against 15 or more crystals' measurements, r²SCAN's and HSE06's highest frequency was typically 2 or 3% off, more if soft. Our DFT code gives the force constants, or VASP the forces on displaced atoms, from which our own scripts take them. The scripts impose the crystal's symmetry and the acoustic sum rule, and find the modes."}, "notes": ["VASP calculated the vibrations at Γ from displacements in vdW-DF-cx, for the relaxed crystal."], "structure": {"cell": {"a": 4.369}, "sites": [["Si", "4a", 0, 0, 0], ["C", "4c", 0.25, 0.25, 0.25]], "relaxed_in": "vdW-DF-cx", "starting_structure": "a measured one from the Crystallography Open Database"}, "values": {"lowest_optical_vibration_at_Γ_in_cm⁻¹": 783, "highest_vibration_at_Γ_without_the_longitudinal_shift_in_cm⁻¹": 783}, "notes_on_the_results": {"notes": ["Optical vibrations at Γ in cm⁻¹: 783 (×3). Its kinetic energy is 70% C and 30% Si. In a polar crystal these are the transverse frequencies.", "Each element's frequency in cm⁻¹, if one of its atoms moved in every primitive cell, all in step, with the other atoms held, as a root mean square over sites and directions: Si 429 and C 655. That leaves out the forces between an atom and its own copies, the nearest 3.1 Å away, so an atom that moved alone could be far faster. The root mean square of all the frequencies at Γ, with the three acoustic ones as zero, is 554 cm⁻¹."]}, "run_times": {"this_calculation": ["VASP, vdW-DF-cx forces in one displaced cell for Γ phonons, 2 runs (2 atoms, 432 k-points): 14 to 19 s each on 16 vCPUs (AMD EPYC)."]}}